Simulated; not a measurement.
{"formula": "K3Na2HgF9", "space_group": "P-3m1", "property": "magnetic ground state among collinear orders", "method": {"name": "r²SCAN", "program": "dft", "known_error": "On insulators without a U in our tests, it told rightly whether a magnet has a net moment or is an antiferromagnet in 124 of 135, missed measured ordered moments by 0.4 μB on average, and gave an order to 9 of 22 that really have none. Its competing phases and elements may have used any of our builds. Put on one zero, their energies agreed within 0.13 meV per atom in nine of ten, but about one magnetic run in fifty ended in another state."}, "notes": ["The moments are spins alone, and a site's is that within a sphere whose radius is about 0.4 of its atom's shortest bond.", "A label such as F1 counts that element's sites, in the structure's order.", "The values with spin–orbit coupling rest on a further run, with no atom moved and the spins started along c. All the others leave it out."], "caution": "Some of these results are doubtful; see the notes after them.", "values": {"magnetic_order": "ferromagnetic", "kind_of_order_is_decided_in_this_method": false, "net_moment_μB_per_formula_unit": 2.0, "magnetisation_T": 0.095, "site_moments_μB": {"Hg": 0.55, "F1": 0.06, "F2": 0.21}, "with_spin_orbit": {"sizes_of_spin_moments_μB": {"Hg": 0.54, "F": {"from": 0.06, "to": 0.21}}, "net_spin_moment_μB_per_formula_unit": 1.96}, "without_it_on_the_same_k_points": {"sizes_of_spin_moments_μB": {"Hg": 0.55, "F": {"from": 0.06, "to": 0.21}}, "net_spin_moment_μB_per_formula_unit": 2.0}, "list_of_orders": [{"order": "parallel spins", "energy_meV_per_magnetic_atom": 0}, {"order": "spins opposed in 2/3 of the Hg–Hg pairs at 6.09 Å and all at 7.60 Å", "energy_meV_per_magnetic_atom": 3.9}, {"order": "spins opposed in 2/3 of the Hg–Hg pairs at 6.09 Å and none at 7.60 Å", "energy_meV_per_magnetic_atom": 4.5}, {"order": "spins opposed in none of the Hg–Hg pairs at 6.09 Å and all at 7.60 Å", "energy_meV_per_magnetic_atom": 6.7}]}, "structure": {"cell": {"a": 6.09, "c": 7.603}, "sites": [["K", "1a", 0, 0, 0], ["K", "2d", "1/3", "2/3", 0.2561], ["Na", "2d", "1/3", "2/3", 0.8348], ["Hg", "1b", 0, 0, 0.5], ["F", "3e", 0.5, 0, 0], ["F", "6i", 0.1573, 0.8427, 0.6655]], "relaxed_in": "r²SCAN", "starting_structure": "a calculated one from the Alexandria database"}, "ground_state": {"method": "r²SCAN", "program": "dft", "energy_above_hull_meV_per_atom": 40}, "notes_on_the_results": {"notes": ["By their coarse meshes of k-points, the list's energies can be several meV off.", "The magnetic order is undecided, since the lowest states are too close to rank with confidence. One of them has opposed spins and no net moment, and the values are for another.", "This is the lowest state found from seven collinear starts. The list's distances and energies, per Hg, are from rougher runs with fewer k-points, on the structure relaxed from parallel spins. With the full k-points, and relaxed only where that promised a gain, the best other state lies 3.8 meV per Hg higher. The list leaves out the state without moments, which lies at +480.", "The Hg ions lie on a symmetry axis and, by a rough count from the net moment, may have their d level partly filled. Uniform strains that split it led to no clearly lower state, but no run started from a Jahn–Teller distortion that alternates from ion to ion. So r²SCAN could have missed a gap that needs such a distortion, or an order of the orbitals or charges.", "In r²SCAN, a gap as narrow as this crystal's is often half the real one, or less."]}}